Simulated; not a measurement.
{"formula": "Pb2(SeO4)F2", "space_group": "C2/c", "property": "refractive index and optical absorption", "method": {"name": "r²SCAN by independent particles, moved to HSE06's gap, without excitons, local fields, phonons or spin–orbit coupling", "program": "dft", "known_error": "In our tests on 54 crystals with direct gaps over 1.2 eV, it missed the refractive index measured below the gap by 3% on average, while Abbe numbers were about a quarter too high, and absorption near the edge was often only half the measured."}, "notes": ["If p, d or f levels of Pb form a band edge, spin–orbit coupling mixes them, which can brighten a weak or forbidden transition, though not one that parity forbids, and can shrink the spread between polarisations.", "The onsets share the error of HSE06's gap. In our tests on ten halides of Tl or Pb, HSE06 without spin–orbit coupling missed the measured gap by 0.3 eV on average, either way.", "In our tests on five halides of Tl or Pb, HSE06's gap with the coupling was 0.4 to 1.0 eV narrower than the measured one.", "Coordinates of k are in the reciprocal axes of the conventional cell.", "The remaining notes are on the crystal's structure and ground state.", "The gap in r²SCAN is typically 20 to 30% too narrow, by our tests.", "With spin–orbit coupling a gap in r²SCAN is usually too narrow, so it needn't be nearer the real one than the gap without."], "caution": "Some of these results are doubtful; see the notes after them.", "values": {"refractive_index_at_long_wavelengths": 1.93, "electronic_permittivity": 3.74, "refractive_index_at_589_nm": 1.97, "refractive_index_at_589_nm_by_polarisation": {"at 4° from c": 1.96, "along b": 1.96, "nearly perpendicular to the bc plane": 2.0}, "birefringence_at_long_wavelengths": 0.037, "birefringence_at_589_nm": 0.04, "abbe_number": 33, "onset_of_direct_absorption_at_1_per_μm_eV": 5.14, "onset_above_band_gap_eV": 0.48, "onset_of_direct_absorption_at_10_per_μm_eV": 5.54, "direct_absorption_at_589_nm_per_μm": 0, "efficiency_of_an_ideal_solar_cell_0.5_μm_thick_by_direct_absorption_percent": 0.0}, "structure": {"cell": {"a": 14.172, "b": 4.613, "c": 8.825, "beta": 108.74}, "sites": [["Pb", "8f", 0.1606, 0.0108, 0.0781], ["Se", "4e", 0, 0.4592, 0.25], ["O", "8f", 0.0072, 0.2448, 0.4043], ["O", "8f", 0.1016, 0.3431, 0.7922], ["F", "8f", 0.2472, 0.4508, 0.6198]], "relaxed_in": "r²SCAN", "starting_structure": "a calculated one from the Open Quantum Materials Database"}, "ground_state": {"method": "r²SCAN", "program": "dft", "energy_above_hull_meV_per_atom": 0, "magnetic_order": "none"}, "notes_on_the_results": {"notes": ["Every transition is moved up by 0.90 eV, which makes the least direct gap 4.86 eV, as in HSE06. The band gap in HSE06 is 4.66 eV, and without phonons nothing is absorbed between the two.", "The transition across r²SCAN's least direct gap, at a point near k = (1, 0.44, 0), is weak: its Kane energy 2|p|²/m is 0.03 eV, as a mean over polarisations. The first transition at that point whose mean Kane energy is 1 eV or more lies 0.72 eV higher.", "Some polarisation reaches 1 per μm at 5.01 eV, and at 5.41 eV all of them do, a spread of 0.40 eV. The first polarisation lies perpendicular to the bc plane and the last along b, 90° apart.", "Up to 12 eV, the mean ε₂, smoothed, has peaks of 4.5 at 6.9 eV, 5.4 at 8.6 eV and 3.7 at 10.9 eV.", "Spin–orbit coupling, which is left out, narrows the least direct gap by 0.29 eV, and may move the onsets by as much."]}, "run_times": {"this_property": ["HSE06 single point with band energies (18 atoms, 30 k-points, bands at 5 k-points): 36 s on 16 vCPUs (AMD EPYC).", "r²SCAN single point with independent-particle optics, 2 runs (18 atoms, 72 k-points): 22 s (1 k-point for the optics, 33 empty bands) and 7.1 min (58 empty bands) on 4 vCPUs (AMD EPYC).", "Together these used 40 vCPU-minutes."]}}